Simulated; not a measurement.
{"formula": "K2Mn(SO4)2·2H2O", "space_group": "P-1", "property": "relaxed structure and ground state", "method": {"name": "PBE+D3", "program": "dft", "in_general": "The crystal is relaxed with density functional theory in a plane-wave PAW code, using PBE+D3, with spin. That is PBE, a GGA functional, with the D3(BJ) correction for dispersion forces. DFT starts from a learned potential's guess (PET-MAD or PET-OMat) where that lies near the starting structure, and from the starting structure too where the guess goes far. A few collinear magnetic orders are tried wherever a moment survives, and the relaxation keeps the starting symmetry unless such an order lowers it. All this is at 0 K, for perfectly ordered crystals, without zero-point energy, spin–orbit coupling or a Hubbard U."}, "caution": "Some of these results are doubtful; see the notes after them.", "values": {"volume_Å3_per_atom": 11.95, "density_g_per_cm3": 2.64, "formation_energy_eV_per_atom": -1.539, "band_gap_eV": 2.67, "least_direct_gap_eV": 2.67, "magnetic_order": "antiferromagnetic", "net_spin_moment_μB_per_formula_unit": 0.0, "largest_atomic_spin_moment_μB": 4.17}, "structure": {"cell": {"a": 6.55, "b": 7.356, "c": 10.719, "alpha": 72.66, "beta": 74.25, "gamma": 69.63}, "sites": [["K", "2i", 0.2078, 0.2496, 0.0991], ["K", "2i", 0.2651, 0.7343, 0.4311], ["Mn", "2i", 0.246, 0.0345, 0.7496], ["H", "2i", 0.1608, 0.4316, 0.7153], ["H", "2i", 0.2614, 0.6626, 0.8632], ["H", "2i", 0.3729, 0.6796, 0.7095], ["H", "2i", 0.3671, 0.3342, 0.7927], ["S", "2i", 0.2587, 0.7749, 0.075], ["S", "2i", 0.2657, 0.2296, 0.4124], ["O", "2i", 0.0686, 0.371, 0.3587], ["O", "2i", 0.1119, 0.8721, 0.1867], ["O", "2i", 0.1477, 0.6565, 0.0403], ["O", "2i", 0.1901, 0.1096, 0.5472], ["O", "2i", 0.2356, 0.7322, 0.7722], ["O", "2i", 0.2933, 0.3176, 0.7286], ["O", "2i", 0.3071, 0.9366, 0.9561], ["O", "2i", 0.3911, 0.087, 0.322], ["O", "2i", 0.4153, 0.3368, 0.4216], ["O", "2i", 0.4716, 0.6455, 0.1175]], "relaxed_in": "PBE+D3", "starting_structure": "a measured one from the Crystallography Open Database", "before_relaxation": {"space_group": "P-1", "cell": {"a": 6.574, "b": 7.332, "c": 10.7, "alpha": 72.89, "beta": 73.91, "gamma": 69.77}, "sites": [["K", "2i", 0.2094, 0.2512, 0.0997], ["K", "2i", 0.265, 0.734, 0.4267], ["Mn", "2i", 0.2475, 0.0274, 0.7495], ["H", "2i", 0.181, 0.409, 0.7205], ["H", "2i", 0.271, 0.668, 0.841], ["H", "2i", 0.335, 0.685, 0.718], ["H", "2i", 0.337, 0.327, 0.7836], ["S", "2i", 0.254, 0.7761, 0.0755], ["S", "2i", 0.2665, 0.2269, 0.4162], ["O", "2i", 0.0743, 0.3671, 0.363], ["O", "2i", 0.1087, 0.8808, 0.1824], ["O", "2i", 0.1417, 0.6583, 0.0441], ["O", "2i", 0.1894, 0.1053, 0.5476], ["O", "2i", 0.238, 0.7229, 0.7717], ["O", "2i", 0.2877, 0.3141, 0.7306], ["O", "2i", 0.3091, 0.9291, 0.9554], ["O", "2i", 0.3931, 0.089, 0.3244], ["O", "2i", 0.412, 0.3316, 0.4296], ["O", "2i", 0.4595, 0.6484, 0.1208]]}}, "measured": ["Measured at an unlisted temperature: a = 6.574 Å, b = 7.332 Å, c = 10.700 Å, α = 72.89°, β = 73.91° and γ = 69.77° (Zeitschrift für Kristallographie 217, 242, 2002; COD 8103745). The relaxed volume is 0.1% larger. In the measured cell, the relaxed fractional coordinates put every atom but H within 0.09 Å of its measured place, and every H within 0.27 Å. A measured place of H is often rough, above all where it was found with X-rays, which hardly see H and put it too near the atom that it is bonded to."], "notes_on_the_results": {"notes": ["Relaxed K₂Mn(SO₄)₂·2H₂O: space group P-1, 38 atoms in the primitive cell, 11.95 Å³ per atom, 2.64 g/cm³", "Neighbours: K1 has 9 O at 2.73 to 2.98 Å. K2 has 8 O at 2.77 to 3.19 Å [1 more O at 3.43 Å]. Mn has 6 O at 2.15 to 2.23 Å [MnO₆ octahedron, angles 85 to 96°]. H1 and H2 have 1 O at 0.98 to 0.99 Å, and face 1 O at 1.83 to 1.85 Å (O–H···O 144 to 163°). H3 and H4 have 1 O at 1.00 Å, and face 1 O at 1.68 to 1.69 Å (O–H···O 163 to 171°). S1 and S2 have 4 O at 1.48 to 1.51 Å. O1, O3 and O9 have 1 S at 1.48 to 1.49 Å and 2 K at 2.77 to 2.98 Å. O2, O7 and O8 have 1 S at 1.51 Å, 1 Mn at 2.17 to 2.23 Å (S–O–Mn 131 to 135°) and 2 K at 2.73 to 2.96 Å. O4 has 1 S at 1.51 Å, 1 Mn at 2.17 Å (S–O–Mn 139°) and 2 K at 2.77 and 3.19 Å. O5 and O6 have 2 H at 0.98 to 1.00 Å (107 to 109° apart), 1 Mn at 2.15 to 2.19 Å and 1 K at 2.83 to 2.89 Å. O10 has 1 S at 1.49 Å and 1 K at 2.79 Å. The shortest K–S distance is 3.38 Å, K–Mn 3.92 Å and K–K 3.95 Å.", "DFT ends in this structure both from the starting structure and from a learned potential's guess.", "Formation energy: −1.539 eV per atom, from bcc K (space group Im-3m), antiferromagnetic γ-Mn (space group I4/mmm, not its usual form), H₂ molecules, orthorhombic S₈ (space group Fddd) and O₂ molecules.", "D3's coefficients for Mn aren't steady in this crystal. As its lengths go from 85% to 102%, their change moves D3's energy by 15.7 meV per atom, by the program s-dftd3. In our tests of HSE06+D3, crystals in which it moved by over 8 meV per atom typically came out 2% larger in volume than in r²SCAN+rVV10, and others 3% smaller. So this cell and its energy may be false.", "Magnetism: antiferromagnetic, with no net moment. Spins are opposed in all of the Mn–Mn pairs at 5.44 Å and in all at 5.54 Å. The spins form alternating (012) layers, 4.5 Å apart. The moments within atomic spheres, whose radii are about 0.4 of each atom's shortest bond and so grow with it, are Mn ±4.17 μB.", "This is the lowest state found from 16 collinear starts. On the structure relaxed from parallel spins, rougher runs with fewer k-points give the states these energies in meV per Mn, by the share of Mn–Mn pairs that are opposed: this order (all at 5.44 Å, all at 5.54 Å, none at 6.55 Å and all at 7.36 Å), −5.7; all at 5.44 Å, all at 5.54 Å, all at 6.55 Å and all at 7.36 Å, −5.7; all at 5.44 Å, all at 5.54 Å, none at 6.55 Å and none at 7.36 Å, −5.4; all at 5.44 Å, all at 5.54 Å, all at 6.55 Å and none at 7.36 Å, −5.4; parallel, 0. With the full k-points, and relaxed only where that promised a gain, this state lies 5.7 meV per Mn below parallel spins. Relaxing this order promised next to no gain, so its structure is the one to which the parallel start relaxed. The list leaves out further states, from −3.1 up.", "Band gap (PBE+D3): 2.67 eV, direct. That is in the zone of the magnetic cell, which is twice as large as the crystal's primitive cell and folds its bands."], "on_the_method": {"caveats": ["D3's coefficients for Mn aren't steady in this crystal. As its lengths go from 85% to 102%, their change moves D3's energy by 15.7 meV per atom, by the program s-dftd3. In our tests of HSE06+D3, crystals in which it moved by over 8 meV per atom typically came out 2% larger in volume than in r²SCAN+rVV10, and others 3% smaller. So this cell and its energy may be false.", "D3's coefficients change steeply with this crystal's size, which may have given it a false cell, energy, modulus or magnetic order."]}}, "run_times": {"this_calculation": ["The learned potential PET-OMat, first guess at the structure, which DFT may not use (38 atoms): 15 s on 4 vCPUs (Intel Xeon).", "PBE+D3 single point, 27 runs (spin-polarised): from 6 s (38 atoms, 18 k-points, light settings) to 82 s (76 atoms, 48 k-points) on 16 vCPUs, summing to 6.9 min.", "PBE+D3 relaxation, 2 runs (38 atoms, 18 k-points, spin-polarised): 21 s (10 steps) and 22 s (7 steps) on 16 vCPUs.", "PBE+D3 single point with band energies, 2 runs (76 atoms, 48 k-points, spin-polarised): 84 s (bands at 62 k-points) and 3.0 min (bands at 53 k-points) on 16 vCPUs.", "s-dftd3, D3 dispersion energies at several volumes (38 atoms): 2 s on 4 vCPUs (AMD EPYC).", "Together these used 3.2 vCPU-hours."]}}